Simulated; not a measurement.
{"reaction": "LaEt3 → LaHEt2 + C2H4", "what": "β-Hydride elimination from Et in triethyllanthanum, in the gas", "ligands": {"Et": "ethyl"}, "about": "Each species is calculated as one uncharged molecule in vacuum, in its lowest form found, whatever its form in a real solid, liquid or vapour. Molecules are chosen to fill series, and some have never been made.", "series": ["β-Hydride elimination from Et in MEt3, in the gas", "β-Hydride elimination from X in LaX3, in the gas"], "method": {"program": "The DFT code, in Gaussian basis sets, with all electrons and scalar relativity (X2C).", "structures": "Shapes, conformers and spins were searched with the learned potential OrbMol-v2. The lowest few of each spin were then relaxed in PBE0-D3(BJ), which also gave the harmonic vibrations. That used x2c-TZVPPall on C and H, and the energies' basis on other atoms.", "energies": "Single points on those structures, each with a search for lower electronic states, in x2c-TZVPPall (quadruple zeta from K on) with added diffuse functions, and with no counterpoise correction. Open shells are unrestricted, and so is a singlet where that lowers it. Each species has the spin that is lowest in ωB97M-V, which is the main method. ωB97M(2) is a double hybrid.", "CCSD(T)": "On restricted Hartree–Fock orbitals, in x2c-TZVPPall, plus MP2's change on going to x2c-QZVPPall with added diffuse functions. Hf to Hg instead have cc-pwCVTZ-PP and cc-pwCVQZ-PP, with core potentials. The valence is correlated, with any shells just under it, and the rest is frozen. It isn't extrapolated to a complete basis.", "thermal_terms": "An ideal gas at 1 bar, of rigid rotors with PBE0-D3(BJ)'s unscaled harmonic vibrations. The entropy of modes under about 100 cm⁻¹ is damped by Grimme's formula. Only one conformer counts, so entropies and free energies of floppy molecules are rough. All the methods share these terms, and the spin–orbit shift.", "charges_and_bond_orders": "Intrinsic charges and spin populations come from the DFT code's own form of intrinsic atomic orbitals, and bond orders are Wiberg–Mayer indices in similar orbitals.", "spin_orbit_coupling": "Its shift is that of self-consistent two-component PBE0, in a triple-zeta basis with spin–orbit core potentials on heavy atoms. A light degenerate radical has its first-order lowering instead, and a free F, Cl or Br atom has its hydride's shift plus that lowering (an atom's from the DFT code's built-in PBE atom)."}, "check_against_measurements": "This kind of step is unchecked, as the check had no such case. On 16 measured enthalpies of reductive elimination (of H2, CH4, SiH4 or a halogen, mostly from groups 13 and 14), ωB97M-V is off by a mean of 11 kJ/mol (3.7%), and passes the marks that were set beforehand.", "check_of_the_search": "Of 139 random reactions that were searched again, with 2.5 times the effort and other random starts, 0 of 263 species and 2 of 32 saddles came out over 4 kJ/mol lower. The largest fall in a barrier was 41 kJ/mol (13%). The reaction enthalpies moved by a mean of 0.1 kJ/mol (0.04%). That leaves out 1 whose repeat hadn't ended.", "products_less_reactants": {"enthalpy_at_298_K_kJ_per_mol": {"ωB97M-V": 117.4, "PBE0-D3(BJ)": 134.2, "r²SCAN-D4": 129.4, "ωB97M(2)": 120.8, "CCSD(T)": 116.0}, "agreement": "The 5 values agree on its sign. They span 18 kJ/mol, or 16% of ωB97M-V's.", "its_parts_kJ_per_mol": {"ωB97M-V electronic energy": 133.3, "spin–orbit shift": 0.0, "PBE0-D3(BJ) zero-point energy": -16.9, "heating to 298 K": 1.0}, "PBE0-D3(BJ)_entropy_at_298_K_J_per_mol_K": 159, "ωB97M-V_Gibbs_energy_at_1_bar_kJ_per_mol": {"298 K": 70, "500 K": 36, "700 K": 1}, "D3(BJ)_dispersion's_part_of_PBE0's_value_kJ_per_mol": 10.1}, "barrier": {"path": "One step, in the reactant's spin, in which a hydrogen moves from the ligand's β carbon to the centre, through a four-membered ring. No other mechanism was searched, and one may be faster.", "search": "It's the lowest found in 32 tries with the learned potential OrbMol-v2, refined in PBE0-D3(BJ). It was followed downhill to both sides in PBE0-D3(BJ) too. ", "check_against_measurements": "This reaction counts as unchecked, as the check had too few cases like it. A check on 9 measured activation energies (of β-hydride elimination from alkyls of B, Al and Ga, and of the decay of SiH4, Si2H6 and GeH4) missed its marks, as only 5 gave a saddle in PBE0. With ωB97M-V added for such saddles, 9 of the same cases give one, and ωB97M-V is off by a mean of 10 kJ/mol (6.3%), and most on Si2H6, whose saddle lies under its products. Its changes between like molecules are 83% off, and too few are clear for a verdict.", "notes": ["In enthalpy the saddle lies below the separate products, so parting those takes more than this barrier."], "from_the_separate_reactants_to_the_saddle_without_tunnelling": {"enthalpy_at_298_K_kJ_per_mol": {"ωB97M-V": 80.3, "PBE0-D3(BJ)": 89.8, "r²SCAN-D4": 83.9, "ωB97M(2)": 83.3, "CCSD(T)": 79.8}, "agreement": "The 5 values agree on its sign. They span 10 kJ/mol, or 12% of ωB97M-V's.", "its_parts_kJ_per_mol": {"ωB97M-V electronic energy": 93.1, "spin–orbit shift": 0.0, "PBE0-D3(BJ) zero-point energy": -11.8, "heating to 298 K": -1.1}, "PBE0-D3(BJ)_entropy_at_298_K_J_per_mol_K": 1, "ωB97M-V_Gibbs_energy_at_1_bar_kJ_per_mol": {"298 K": 80, "500 K": 79, "700 K": 79}, "D3(BJ)_dispersion's_part_of_PBE0's_value_kJ_per_mol": -1.5}, "saddle_in_PBE0-D3(BJ)": {"imaginary_wavenumber_cm⁻¹": 109, "breaking": [{"bond": "C–H", "length_Å": 2.191, "order": 0.14}, {"bond": "La–C", "length_Å": 2.912, "order": 0.22}], "forming": [{"bond": "La–H", "length_Å": 2.159, "order": 0.71}], "moving_hydrogen's_intrinsic_charge_e": -0.31, "centre's_intrinsic_charge_e": 0.99, "atoms_Å": "La 0.000 0.000 0.000; C 0.499 0.350 2.826; C 0.673 -0.989 2.147; H 0.101 1.166 2.146; H 1.428 0.778 3.206; H -0.226 0.351 3.642; H -0.002 -1.750 2.545; H 1.699 -1.359 2.208; C 1.622 2.276 -1.295; C 0.833 2.772 -0.323; H 1.464 0.110 -1.584; H 1.315 2.263 -2.331; H 2.652 2.002 -1.111; H -0.153 3.168 -0.545; H 1.200 2.905 0.689; C -2.721 0.975 -0.103; C -2.348 -0.400 -0.608; H -3.462 0.975 0.698; H -3.074 1.652 -0.883; H -1.859 1.547 0.362; H -2.556 -0.526 -1.673; H -2.846 -1.199 -0.053"}}, "rates": {"method": "Transition-state theory for this one path, with no tunnelling or recrossing. It's capped where the step or its reverse would outrun the collisions of hard spheres 5 Å across. It's the forward rate alone, in the high-pressure limit, so a small molecule at a reactor's pressure can be far slower, and a surface far faster. The rates aren't checked against measurements, and an error of 10 kJ/mol changes one 8-fold at 300 °C. The methods share their entropies, whose error can be tenfold too, and isn't in the spread.", "200 °C": {"log10_of_the_rate_per_s": {"ωB97M-V": 4.2, "PBE0-D3(BJ)": 3.2, "r²SCAN-D4": 3.8, "ωB97M(2)": 3.9, "CCSD(T)": 4.3}, "spread_across_methods_in_powers_of_ten": 1.1, "in_ωB97M-V": {"set_by": "the saddle", "ΔH_kJ_per_mol": 80, "log10_of_the_prefactor_of_exp(−ΔH/RT)_per_s": 13.1}}, "300 °C": {"log10_of_the_rate_per_s": {"ωB97M-V": 5.9, "PBE0-D3(BJ)": 5.0, "r²SCAN-D4": 5.5, "ωB97M(2)": 5.6, "CCSD(T)": 5.9}, "spread_across_methods_in_powers_of_ten": 0.9, "in_ωB97M-V": {"set_by": "the saddle", "ΔH_kJ_per_mol": 80, "log10_of_the_prefactor_of_exp(−ΔH/RT)_per_s": 13.2}}, "400 °C": {"log10_of_the_rate_per_s": {"ωB97M-V": 7.0, "PBE0-D3(BJ)": 6.3, "r²SCAN-D4": 6.8, "ωB97M(2)": 6.8, "CCSD(T)": 7.1}, "spread_across_methods_in_powers_of_ten": 0.8, "in_ωB97M-V": {"set_by": "the saddle", "ΔH_kJ_per_mol": 80, "log10_of_the_prefactor_of_exp(−ΔH/RT)_per_s": 13.2}}}, "species": [{"species": "LaEt3", "name": "triethyllanthanum", "formula": "C6H15La", "spin": "singlet", "starts_relaxed": {"by the learned potential": 32, "by DFT, until clearly higher": 4}, "in_PBE0-D3(BJ)": {"bonds_to_the_centre": [{"ligand": "Et", "count": 3, "distances_Å": {"La–C": 2.468}, "bond_order": 0.8, "relaxed_force_constant_N_per_m": 122, "ligand's_intrinsic_charge_e": -0.35}], "angles_degrees": {"C–La–C": [119]}, "centre's_charge_e": {"intrinsic": 1.04, "Bader": 1.8}, "dipole_moment_D": 1.23, "highest_filled_level_eV": -5.54, "orbital_gap_eV": 4.75, "zero_point_energy_kJ_per_mol": 487.4, "entropy_at_298_K_J_per_mol_K": 466, "strongest_harmonic_infrared_bands_[cm⁻¹,km/mol]": [[445, 128], [853, 98], [2609, 548], [3054, 94], [3130, 78]], "atoms_Å": "La 0.000 0.000 0.000; C 0.560 -0.728 2.739; C 1.149 -1.503 1.584; H -0.091 0.150 2.429; H 1.300 -0.255 3.387; H -0.112 -1.312 3.371; H 0.833 -2.549 1.579; H 2.240 -1.463 1.568; C 0.749 2.789 -0.119; C 1.305 1.783 -1.098; H 0.149 3.576 -0.579; H 0.033 2.349 0.647; H 1.502 3.267 0.510; H 2.392 1.693 -1.031; H 1.032 2.010 -2.131; C -2.888 0.082 -0.076; C -2.099 -0.754 -1.055; H -3.540 -0.496 0.581; H -3.491 0.866 -0.538; H -2.249 0.666 0.661; H -2.252 -0.440 -2.090; H -2.326 -1.819 -0.972"}}, {"species": "LaHEt2", "name": "diethylhydridolanthanum", "formula": "C4H11La", "spin": "singlet", "starts_relaxed": {"by the learned potential": 32, "by DFT, until clearly higher": 3}, "in_PBE0-D3(BJ)": {"bonds_to_the_centre": [{"ligand": "H", "count": 1, "distances_Å": {"La–H": 2.144}, "bond_order": 0.86, "relaxed_force_constant_N_per_m": 93, "ligand's_intrinsic_charge_e": -0.38}, {"ligand": "Et", "count": 2, "distances_Å": {"La–C": 2.443}, "bond_order": 0.83, "relaxed_force_constant_N_per_m": 128, "ligand's_intrinsic_charge_e": -0.33}], "angles_degrees": {"C–La–C": [114], "C–La–H": [118]}, "centre's_charge_e": {"intrinsic": 1.03, "Bader": 1.83}, "dipole_moment_D": 3.14, "highest_filled_level_eV": -5.88, "orbital_gap_eV": 4.68, "zero_point_energy_kJ_per_mol": 336.3, "entropy_at_298_K_J_per_mol_K": 405, "strongest_harmonic_infrared_bands_[cm⁻¹,km/mol]": [[250, 104], [285, 71], [475, 231], [1267, 936], [2621, 332]], "atoms_Å": "La 0.000 0.000 0.000; H -1.955 0.365 -0.803; C 0.491 -1.306 2.528; C 0.370 -2.075 1.235; H 0.519 -0.179 2.392; H -0.349 -1.459 3.208; H 1.411 -1.489 3.086; H -0.462 -2.782 1.245; H 1.288 -2.608 0.976; C 2.217 1.824 -0.292; C 1.936 0.734 -1.298; H 2.016 2.829 -0.669; H 1.579 1.762 0.646; H 3.227 1.817 0.122; H 2.747 0.005 -1.365; H 1.724 1.128 -2.294"}}, {"species": "C2H4", "name": "ethylene", "formula": "C2H4", "smiles": "C=C", "spin": "singlet"}], "run_times": ["search over shapes, conformers and spins, with the learned potential OrbMol-v2, 3 runs (6 to 22 atoms): 14 to 189 s each on 4 vCPUs (AMD EPYC).", "PBE0-D3(BJ) relaxations and vibrations, in the DFT code, 2 runs (16 to 22 atoms): 284 to 468 s each on 8 vCPUs (AMD EPYC).", "single points in four functionals, with PBE0's charges and bond orders, in the DFT code, 3 runs (16 to 22 atoms): 127 to 243 s each on 8 vCPUs (AMD EPYC).", "PBE0-D3(BJ) relaxations and vibrations, in the DFT code (6 atoms): 10 s on 4 vCPUs (AMD EPYC).", "single points in four functionals, with PBE0's charges and bond orders, in the DFT code (6 atoms): 17 s on 4 vCPUs (AMD EPYC).", "PBE0 single points without and with spin–orbit coupling, in the DFT code, 2 runs (22 atoms): 13 to 16 s each on 8 vCPUs (AMD EPYC).", "CCSD(T) in a triple-zeta basis, and MP2 in a quadruple-zeta one, in the DFT code, 2 runs (22 atoms): 478 to 482 s each on 32 vCPUs (AMD EPYC).", "PBE0 single points without and with spin–orbit coupling, in the DFT code, 2 runs (6 to 16 atoms): 3 to 16 s each on 4 vCPUs (AMD EPYC).", "CCSD(T) in a triple-zeta basis, and MP2 in a quadruple-zeta one, in the DFT code (16 atoms): 196 s on 16 vCPUs (AMD EPYC).", "CCSD(T) in a triple-zeta basis, and MP2 in a quadruple-zeta one, in the DFT code (6 atoms): 5 s on 4 vCPUs (AMD EPYC).", "search for the saddle point, with the learned potential OrbMol-v2 (22 atoms): 587 s on 4 vCPUs (AMD EPYC).", "PBE0-D3(BJ) saddle search and vibrations, in the DFT code (22 atoms): 609 s on 8 vCPUs (AMD EPYC)."]}